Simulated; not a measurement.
{"formula": "RhPb", "space_group": "P6/mmm", "property": "relaxed structure and ground state", "method": {"name": "rev-vdW-DF2", "program": "VASP 6.6.1", "in_general": "The crystal is relaxed with density functional theory in VASP, a plane-wave PAW code, using rev-vdW-DF2, a nonlocal van der Waals functional, with spin. DFT starts from a learned potential's guess (PET-MAD or PET-OMat) where that lies near the starting structure, and from the starting structure too where the guess goes far. A few collinear magnetic orders are tried wherever a moment survives, and the relaxation keeps the starting symmetry unless such an order lowers it. All this is at 0 K, for perfectly ordered crystals, without zero-point energy, spin–orbit coupling or a Hubbard U. VASP gives the energies, forces and stresses, and our own optimiser moves the atoms and the cell, with the stress corrected for the finite cutoff."}, "structure": {"cell": {"a": 5.717, "c": 4.488}, "sites": [["Rh", "3f", 0.5, 0, 0], ["Pb", "1a", 0, 0, 0], ["Pb", "2d", "1/3", "2/3", 0.5]], "relaxed_in": "rev-vdW-DF2", "starting_structure": "a measured one from the Crystallography Open Database", "before_relaxation": {"space_group": "P6/mmm", "cell": {"a": 5.678, "c": 4.428}, "sites": [["Rh", "3f", 0.5, 0, 0], ["Pb", "1a", 0, 0, 0], ["Pb", "2d", "1/3", "2/3", 0.5]]}}, "values": {"volume_Å3_per_atom": 21.17, "density_g_per_cm3": 12.16, "formation_energy_eV_per_atom": -0.03, "band_gap_eV": 0.0, "magnetic_order": "none"}, "measured": ["Measured at an unlisted temperature: a = 5.678 Å and c = 4.428 Å (Zeitschrift für Metallkunde 63, 751, 1972; COD 1537877). The relaxed volume is 2.8% larger."], "notes_on_the_results": {"notes": ["Relaxed RhPb: space group P6/mmm, 6 atoms in the primitive cell, 21.17 Å³ per atom, 12.16 g/cm³", "Neighbours: Rh has 6 Pb (4 at 2.79 and 2 at 2.86 Å) and 4 Rh at 2.86 Å. Pb1 has 6 Rh at 2.86 Å. Pb2 has 6 Rh at 2.79 Å and 3 Pb at 3.30 Å.", "Formation energy: −0.030 eV per atom, from fcc Rh (space group Fm-3m) and fcc Pb (space group Fm-3m).", "Magnetism: no moments. No lower state came from starting with parallel spins.", "Band gap (rev-vdW-DF2): none, so it is a metal. The density of states at the Fermi level, averaged over about 0.1 eV, is 0.36 per eV per atom."]}, "run_times": {"this_calculation": ["VASP, rev-vdW-DF2 single point, 4 runs (6 atoms): from 33 s (4×4×4 k-mesh, spin-polarised, light settings) to 64 s (441 k-points) on 16 vCPUs (AMD EPYC), summing to 3.1 min.", "The learned potential PET-OMat, finite-difference Hessian to precondition DFT's relaxation, 2 runs (6 atoms): 7 to 11 s each on 4 vCPUs (AMD EPYC).", "VASP, rev-vdW-DF2 relaxation, 2 runs (6 atoms, 3 steps): 2.2 min (189 k-points) and 2.5 min (441 k-points) on 16 vCPUs (AMD EPYC).", "VASP, rev-vdW-DF2 single point with band energies (6 atoms, 441 k-points, bands at 96 k-points): 1.8 min on 16 vCPUs (AMD EPYC).", "Together these used 2.6 vCPU-hours."]}}